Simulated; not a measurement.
{"formula": "Rb2NaNpF6", "space_group": "C2/m", "property": "magnetic ordering temperature, exchange couplings and magnons", "method": {"name": "r²SCAN+U (U = 1 eV on Np) fit to collinear orders' energies, with a classical Monte Carlo", "program": "The DFT code and UppASD 6.0.2", "known_error": "Our tests had too few crystals with such spins to give its error."}, "notes": ["These values belong to the calculated collinear order, which may well not be the real one, and another order would have others.", "The couplings are from the energies of collinear orders, with the relaxed crystal held. 18 runs were made, in cells of up to 40 atoms. The k-meshes have 12 to 24 points.", "The remaining notes are on the crystal's structure and ground state.", "The ground state's moments on neptunium are the spins alone, without the orbital moments that spin–orbit coupling brings. The real moments on neptunium, and their order, may be quite different, or they may vanish.", "An order of f orbitals can distort a crystal far more here than it really does.", "With spin–orbit coupling a gap in r²SCAN+U is usually too narrow, so it needn't be nearer the real one than the gap without.", "r²SCAN+U can choose the wrong magnetic order, or give one to a crystal that really has none."], "caution": "Some of these results are doubtful; see the notes after them.", "structure": {"cell": {"a": 10.953, "b": 6.312, "c": 6.472, "beta": 124.24}, "sites": [["Rb", "4i", 0.2573, 0, 0.7711], ["Na", "2a", 0, 0, 0], ["Np", "2d", 0, 0.5, 0.5], ["F", "4i", 0.249, 0, 0.322], ["F", "8j", 0.0431, 0.2518, 0.7951]], "relaxed_in": "r²SCAN+U (U = 1 eV on Np)", "starting_structure": "a calculated one, made by putting other elements into a structure from the Materials Project or the Crystallography Open Database and relaxing it with the learned potential PET-OMat"}, "values": {"curie_temperature_K": null}, "ground_state": {"method": "r²SCAN+U", "program": "dft", "energy_above_hull_meV_per_atom": 59, "magnetic_order": "ferromagnetic", "kind_of_order_is_decided_in_this_method": false}, "notes_on_the_results": {"notes": ["Because of the f moments of Np, none of the figures below is given as a value.", "They are fitted to E = −Σ J e·e over pairs of unit vectors, so a positive J favours parallel spins. There are 6 couplings, out to 9.1 Å, which take in those of longer bonds. The fit misses the energies by 0.00 meV per spin, where those energies span 0.05 meV per spin. The spins are Np 4.0 μB, by the orders' net moments. Spin–orbit coupling is left out, and the functional describes the f moments of Np badly, so what follows may be far from the truth.", "No coupling reaches 0.01 meV, so its spins are as good as free, and there are no values.", "The remaining notes are on the crystal's structure and ground state.", "The crystal's relaxation began in space group I4/m with 10 atoms in the primitive cell, and didn't keep that symmetry.", "The magnetic order is undecided, since the lowest states are too close to rank with confidence.", "The gap depends on the order: in r²SCAN+U and on the same k-points, another state, with opposed spins and no net moment, has a gap that is 0.07 eV wider."]}, "run_times": {"this_property": ["r²SCAN+U single point, 18 runs (spin-polarised): from 13 s (20 atoms, 24 k-points) to 99 s (40 atoms, 18 k-points) on 16 vCPUs, summing to 11 min."]}}